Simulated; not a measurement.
{"formula": "CaHfGeO5", "space_group": "C2/c", "property": "relaxed structure and formation energy", "method": {"name": "r²SCAN", "program": "dft", "known_error": "On oxides and halides in our tests, it missed measured formation enthalpies by 0.07 eV per atom and volumes by 1% on average. Its competing phases and elements may have used one too. Put on one zero, their energies agreed within 0.13 meV per atom in nine of ten, but about one magnetic run in fifty ended in another state."}, "notes": ["A learned potential took the relaxation's first steps, and DFT finished it. No distortion of lower symmetry was looked for, except any that an order of spins or orbitals brings, so the crystal may be unstable against one.", "The values with spin–orbit coupling rest on a further run, with no atom moved. All the others leave it out.", "The hull is built from a list of measured and predicted phases of these elements, in the same method. Most of those were relaxed by a learned potential and then loosely by DFT, which in a few left the potential's cell as it was.", "In our tests the cohesive energies of 22 transition metals missed by 0.4 eV per atom on average, and a compound carries its elements' errors in proportion.", "A label such as O1 counts that element's sites, in the structure's order.", "The formation energy is relative to fcc Ca, hcp Hf, diamond Ge and O₂ molecules.", "Our list of phases has no other structure of this formula, so none was compared.", "The gap in r²SCAN is typically 20 to 30% too narrow, by our tests."], "structure": {"cell": {"a": 6.829, "b": 9.104, "c": 7.44, "beta": 113.41}, "sites": [["Ca", "4e", 0, 0.3295, 0.25], ["Hf", "4a", 0, 0, 0], ["Ge", "4e", 0, 0.6788, 0.25], ["O", "4e", 0, 0.0838, 0.25], ["O", "8f", 0.1112, 0.2104, 0.6212], ["O", "8f", 0.1796, 0.4425, 0.9179]], "relaxed_in": "r²SCAN", "before_relaxation": {"source": "a calculated one from the Alexandria database", "space_group": "C2/c", "cell": {"a": 6.93, "b": 9.164, "c": 7.515, "beta": 113.77}, "sites": [["Ca", "4e", 0, 0.3272, 0.25], ["Hf", "4a", 0, 0, 0], ["Ge", "4e", 0, 0.6778, 0.25], ["O", "4e", 0, 0.0814, 0.25], ["O", "8f", 0.1071, 0.2114, 0.6176], ["O", "8f", 0.1817, 0.4449, 0.9151]]}}, "values": {"formation_energy_eV_per_atom": -3.01, "energy_above_hull_meV_per_atom": 0, "cohesive_energy_eV_per_atom": 6.33, "band_gap_eV": 4.52, "gap_is_direct": true, "least_direct_gap_eV": 4.52, "density_g_per_cm3": 5.81, "volume_Å3_per_atom": 13.27, "magnetic_order": "none", "formation_energy_with_spin_orbit_eV_per_atom": -3.009, "band_gap_with_spin_orbit_eV": 4.51, "least_direct_gap_with_spin_orbit_eV": 4.51, "dimensions_of_bonding": 3, "is_polar": false, "nearest_neighbours_Å": {"Ge–O": 1.75, "Hf–O": 2.01, "Ca–O": 2.24}, "neighbours": {"Ca": "7 O at 2.24 to 2.78 Å [2 more O at 3.33 Å]", "Hf": "6 O (2 at 2.01, 2 at 2.09 and 2 at 2.12 Å) [HfO₆ octahedron, angles 85 to 95°]", "Ge": "4 O (2 at 1.75 and 2 at 1.76 Å) [GeO₄ tetrahedron, angles 102 to 115°]", "O1": "2 Hf at 2.01 Å (135° apart) and 1 Ca at 2.24 Å", "O2": "1 Ge at 1.76 Å, 1 Hf at 2.12 Å (Ge–O–Hf 126°) and 2 Ca at 2.47 and 2.78 Å", "O3": "1 Ge at 1.75 Å, 1 Hf at 2.09 Å (Ge–O–Hf 136°) and 1 Ca at 2.48 Å"}, "shortest_distances_of_other_pairs_Å": {"Ca–Ge": 3.18, "Hf–Ge": 3.47, "Ca–Hf": 3.53, "Hf–Hf": 3.72}, "lowest_mixture_of_other_formulas": [{"formula": "CaGeO3", "space_group": "I4_1/a", "share_of_atoms": 0.625, "formation_energy_eV_per_atom": -2.536, "structure_is_from": "the Materials Project"}, {"formula": "HfO2", "space_group": "P2_1/c", "share_of_atoms": 0.375, "formation_energy_eV_per_atom": -3.802, "structure_is_from": "the Materials Project"}], "energy_above_that_mixture_meV_per_atom": 0}, "notes_on_the_results": {"notes": ["Through its 7 O, Ca shares edges with 2 Ca, 4 Hf and 1 Ge, and corners with 4 Ge. Through its 6 O, Hf shares edges with 4 Ca, and corners with 2 Hf (Hf–O–Hf 135°) and 4 Ge. Through its 4 O, Ge shares an edge with 1 Ca, and corners with 4 Ca and 4 Hf.", "The relaxed crystal is itself among the listed phases, one from Alexandria.", "No moments survive from a start with parallel spins.", "The band gap is direct, at Γ."]}, "run_times": {"relaxation_and_ground_state": ["The learned potential PET-MAD, first guess at the structure, which DFT may not use (16 atoms): 12 s on 4 vCPUs (Intel Xeon).", "r²SCAN single point, 3 runs (16 atoms): from 8 s (30 k-points) to 40 s (45 k-points, spin-polarised) on 4 vCPUs, summing to 65 s.", "r²SCAN relaxation (16 atoms, 45 k-points, 5 steps): 5 s on 16 vCPUs (Intel Xeon 6975P-C).", "r²SCAN single point with band energies, 2 runs (16 atoms, 45 k-points): 10 s (bands at 5 k-points) and 18 s (bands at 116 k-points) on 4 vCPUs.", "r²SCAN+SOC single point with band energies (16 atoms, 30 k-points, bands at 12 k-points): 80 s on 4 vCPUs (AMD EPYC 7R13).", "Together these used 14 vCPU-minutes."]}}